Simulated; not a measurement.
{"step": "AlH(CH3)Br* → Al(CH3)Br* + H*", "face": "Al₃Sc(111)", "about": "Part of a network of reactions for the thermal atomic layer deposition of Al3Sc on itself. The slab was cut from the crystal at rev-vdW-DF2's lattice (a = 4.094 Å), and is 7.3 Å thick, with its lowest 50% of atoms held and Al and Sc outermost. In rev-vdW-DF2 it had the lowest surface energy of 9 endings of 5 low-index faces that aren't polar, each in its smallest cell, at chemical potentials midway between those of the film's equilibria with its two neighbouring solids. In rev-vdW-DF2's tests of this slab with Cl, CO and an adatom, a finer k-mesh than the energies' moved an energy of adsorption by up to 0.03 eV (2.3%), a wider cell (where the site was the same) by 0.04 eV (2.8%), and more held layers by 0.11 eV (7.6%), where the percentages are of those energies' mean size.", "method": "Plane-wave PAW DFT in our DFT code. rev-vdW-DF2 made the structures and vibrations, from starts that learned potentials proposed, and r²SCAN+rVV10, optB88-vdW and RPBE are single points on those structures. optB88-vdW is close kin to rev-vdW-DF2, so their agreement shows little, and RPBE has no dispersion, so it binds large fragments too weakly. A star marks what is adsorbed. Each fragment is alone in its cell on a clean face, where a film that grows is crowded and rough. Energies are electronic, with no zero-point energy unless they say so. The slab is Al48Sc16, with its lowest 32 atoms held, in a cell of 1.16 nm² by 25 Å, with a dipole correction. Its k-mesh is 2×2 shifted for structures and 3×3 shifted for energies, which are extrapolated from a Gaussian smearing of 0.2 eV. Each energy had a search for lower electronic states. rev-vdW-DF2's also tested for a magnet, and the other methods have spin only where it found one. Wavenumbers are with the slab held still, so by the reduced mass the stretch of a bond to one of its atoms is too low, by up to about half where that atom is much the lighter. Reactants and products are each at their lowest found, and apart, from runs that aren't among those timed here. Free molecules and solids were relaxed in rev-vdW-DF2 too, in cells and meshes of their own, and each method has one cutoff for them and the slab. Atoms count as bonded within 1.22 times the sum of their covalent radii plus 0.1 Å, and hollows of different stacking aren't told apart.", "search": "The learned potential PET-MAD began 18 scans and 40 guesses with the bonds half made, and refined the lowest, which it also tried at 24 other places. Another learned potential climbed from 32 copies of the lowest tops. DFT tried 4 of the lowest paths, and a lower one may exist. Moves between sites and conformers are taken to be faster than the step. One calculator jumped between all these structures, which is the likely cause of any warning on its trajectory's energy.", "known_errors": ["Against 15 barriers of small molecules on Ru, Rh, Ir and NiAl, derived from measurements (three are those of functionals that match molecular beams, one of them RPBE), the mean absolute error was 0.41 eV (46% of the mean size) in rev-vdW-DF2, 0.50 (55%) in r²SCAN+rVV10, 0.35 (39%) in optB88-vdW and 0.16 (18%) in RPBE. On average rev-vdW-DF2 put the 7 from the gas 0.56 eV (77%) too low, the 5 splittings on the surface 0.29 eV (31%) too low and the 3 recombinations 0.28 eV (22%) too high. In rev-vdW-DF2, 29 differences between them of over 0.2 eV (0.87 on average) were 58% off, and 86% had the right sign. So rev-vdW-DF2 missed our pass mark (0.2 eV and 25%, with differences under 50% off and 85% right in sign). RPBE met it. Trends between faces are barely tested. No measured case had a halogen, a precursor or a large ligand, or was on Mo or a silicide.", "In all 26 whole reactions that were checked against tabulated enthalpies (of metal halides, carbonyls and RuO₄), all four methods put the way from the gaseous precursor to the film too far uphill, by a mean 1.6 to 1.9 eV a molecule (47% to 57% of the mean size). Their spread doesn't show this error, and how it's shared among the steps is unknown.", "A random 162 steps were searched again on PET-MAD alone, about three times as hard and from another seed. In rev-vdW-DF2 its top was over 0.1 eV lower (about 14% of a typical barrier) in 24, and that much higher in 11. Only 10 of the lower ones were converged saddles that lead to the products, and those were at most 0.5 eV lower.", "As a test of the program alone, VASP made r²SCAN+rVV10 single points on the same structures for 1099 steps of smaller fragments without spin. Its barriers differed from our DFT code's by a mean 0.004 eV (0.6% of their mean size), and by at most 0.03."], "outcome": "The top is a saddle that was converged on DFT's forces, with a negative curvature along its mode. DFT relaxations from its two sides gave the structures before and after it. Those could stop at 0.05 eV/Å, so either may be a shelf and no true minimum.", "top_above_the_reactants_eV": {"rev-vdW-DF2": 0.01, "r²SCAN+rVV10": 0.01, "optB88-vdW": 0.02, "RPBE": 0.01, "range": "0.01 eV, of values near zero (0.01 eV without RPBE)"}, "top_above_the_free_molecule_eV": {"rev-vdW-DF2": -1.78, "r²SCAN+rVV10": -1.94, "optB88-vdW": -1.76, "RPBE": -1.04, "range": "0.90 eV, 55% of their mean size (0.18 eV without RPBE)", "signs": "agree"}, "reaction_energy_eV": {"rev-vdW-DF2": -0.37, "r²SCAN+rVV10": -0.41, "optB88-vdW": -0.37, "RPBE": -0.41, "range": "0.04 eV, 10% of their mean size (0.04 eV without RPBE)", "signs": "agree"}, "rates": {"about": "By transition-state theory, at kT/h over the highest in free energy of the top and the two sides, with no tunnelling, diffusion or count of equivalent paths. Where two fragments meet, a constant is per site, and is to be multiplied by both coverages. The adsorbate's atoms vibrate harmonically on a rigid slab, with imaginary modes and those under 50 cm⁻¹ raised to that, which understates the entropy of what is loosely bound.", "°C": [200, 300, 400], "forward": {"rev-vdW-DF2_zero_point_change_to_the_top_eV": -0.04, "rev-vdW-DF2_prefactor_over_the_top_at_300_°C_per_s": "6.5e+12", "log10_rate_constant_per_s": {"rev-vdW-DF2": [13.0, 13.1, 13.1], "r²SCAN+rVV10": [13.0, 13.1, 13.1], "optB88-vdW": [12.9, 12.9, 13.0], "RPBE": [13.0, 13.1, 13.1], "range": [0.1, 0.2, 0.1], "range_without_RPBE": [0.1, 0.2, 0.1]}}, "backward": {"rev-vdW-DF2_zero_point_change_to_the_top_eV": -0.03, "rev-vdW-DF2_prefactor_over_the_top_at_300_°C_per_s": "7.4e+12", "log10_rate_constant_per_s": {"rev-vdW-DF2": [9.0, 9.8, 10.3], "r²SCAN+rVV10": [8.6, 9.4, 10.0], "optB88-vdW": [9.0, 9.7, 10.2], "RPBE": [8.6, 9.4, 10.0], "range": [0.4, 0.4, 0.3], "range_without_RPBE": [0.4, 0.4, 0.3]}}, "from_the_gas": {"about": "Of an ideal gas that is trapped at every collision, and then either leaves or takes this step, on 15 sites a nm².", "collisions_per_site_and_s_at_10_Pa": [7300.0, 6600.0, 6100.0], "log10_chance_per_collision": {"rev-vdW-DF2": [0.0, 0.0, 0.0], "r²SCAN+rVV10": [0.0, 0.0, 0.0], "optB88-vdW": [0.0, 0.0, 0.0], "RPBE": [0.0, 0.0, 0.0], "range": [0.0, 0.0, 0.0], "range_without_RPBE": [0.0, 0.0, 0.0]}}}, "in_rev-vdW-DF2": {"apart": {"AlH(CH3)Br*": "Al to 2 Al and 1 Sc; Br to 1 Sc; H to 1 Al and 1 Sc", "Al(CH3)Br*": "Al to 2 Al and 1 Sc; Br to 1 Sc", "H*": "H to 2 Al and 1 Sc"}, "along_the_path": {"before": {"eV_against_the_top_on_the_structures_mesh": -0.01, "parting_Al1–H7_Å": 1.9, "bonded": "Al to 2 Al and 1 Sc; Br to 1 Sc; H to 1 Al and 1 Sc"}, "top": {"eV_against_the_top_on_the_structures_mesh": 0.0, "parting_Al1–H7_Å": 2.09, "bonded": "Al to 2 Al and 1 Sc; Br to 1 Sc; H to 1 Al and 1 Sc"}, "after": {"eV_against_the_top_on_the_structures_mesh": -0.07, "parting_Al1–H7_Å": 2.76, "bonded": "Al to 2 Al and 1 Sc; Br to 1 Sc; H to 2 Al and 1 Sc"}}, "at_the_top": {"bonds_to_the_slab_Å": {"Al1–Al(s)": [2.63, 2.85], "Al1–Sc(s)": [2.9], "Br2–Sc(s)": [2.87], "H7–Al(s)": [1.87], "H7–Sc(s)": [2.07]}, "own_bonds_Å": {"Al1–Br2": 2.43, "Al1–C3": 1.96, "C3–H4": 1.1, "C3–H5": 1.1, "C3–H6": 1.1}, "bader_charge_e": -1.07, "bader_charges_e": {"Al1": 1.28, "Br2": -0.77, "C3": -0.72, "H4": 0.01, "H5": 0.01, "H6": 0.01, "H7": -0.89}, "work_function_eV": {"clean": 4.43, "with_it": 4.43}, "d_band_centre_of_the_bonded_atoms_when_clean_eV": 1.95, "largest_move_of_a_slab_atom_Å": 0.19, "wavenumbers_cm-1": "252i 39 59 66 92 94 131 141 208 272 629 638 671 952 1037 1166 1393 1396 2936 3012 3029", "structure_Å": "Al1 0.00 0.00 2.10; Br2 2.13 0.94 2.79; C3 -1.22 -0.04 3.64; H4 -1.38 0.99 3.99; H5 -2.19 -0.48 3.39; H6 -0.76 -0.61 4.46; H7 -0.03 1.76 0.98; Sc(s) 1.64 1.08 -0.04; Al(s) -1.33 1.07 -0.18; Al(s) 0.25 -1.53 -0.03"}}, "notes": ["No barrier was sought between the gas and its adsorbed state."], "run_times": ["a search for a fragment's poses with the learned potential PET-MAD (71 atoms): 536 s on 16 vCPUs (AMD EPYC).", "a search for a step's saddles with the learned potential PET-MAD (71 atoms): 1,421 s on 16 vCPUs (AMD EPYC).", "rev-vdW-DF2 search for a saddle and its ends in our DFT code, with the learned potential PET-MAD choosing the steps, 2 runs (71 atoms): 271 to 521 s each on 16 vCPUs (AMD EPYC).", "rev-vdW-DF2 relaxation of a slab in our DFT code (64 atoms): 17 s on 16 vCPUs (AMD EPYC).", "rev-vdW-DF2 single point on a slab in our DFT code, with a search for lower electronic states, 3 runs (64 to 71 atoms): 14 to 282 s each on 16 vCPUs (AMD EPYC).", "r²SCAN+rVV10 single point on a slab in our DFT code, with a search for lower electronic states, 2 runs (64 to 71 atoms): 59 to 163 s each on 16 vCPUs (AMD EPYC).", "optB88-vdW single point on a slab in our DFT code, with a search for lower electronic states, 2 runs (64 to 71 atoms): 23 to 36 s each on 16 vCPUs (AMD EPYC).", "RPBE single point on a slab in our DFT code, with a search for lower electronic states, 2 runs (64 to 71 atoms): 12 to 38 s each on 16 vCPUs (AMD EPYC).", "searches for saddles and their ends with a learned potential, and not DFT (71 atoms): 15 s on one shared H100.", "rev-vdW-DF2 force constants of an adsorbate by finite differences in our DFT code, 2 runs (71 atoms): 259 to 315 s each on 16 vCPUs (AMD EPYC)."]}